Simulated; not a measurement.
{"formula": "C", "space_group": "Fd-3m", "property": "the optical frequencies, with the atoms that move in each", "method": {"name": "lattice dynamics at Γ, starting from the crystal as relaxed in r²SCAN+D3", "program": "our DFT code", "run_in": "r²SCAN+D3", "as_run": ["Our DFT code calculated the vibrations at Γ by perturbation theory in r²SCAN+D3, for the relaxed crystal."], "in_general": "The harmonic frequencies at the zone centre of the primitive cell are calculated in the ground state's own method and magnetic order, for a metal or an insulator. They leave out the longitudinal shift, anharmonicity and the rest of the zone, so they can't show that a crystal is stable. Against 15 or more crystals' measurements, r²SCAN's and HSE06's highest frequency was typically 2 or 3% off, more if soft. Our DFT code gives the force constants, or VASP the forces on displaced atoms, from which our own scripts take them. The scripts impose the crystal's symmetry and the acoustic sum rule, and find the modes."}, "notes": ["Our DFT code calculated the vibrations at Γ by perturbation theory in r²SCAN+D3, for the relaxed crystal."], "values": {"lowest_optical_vibration_at_Γ_in_cm⁻¹": 1332, "highest_vibration_at_Γ_without_the_longitudinal_shift_in_cm⁻¹": 1332}, "structure": {"origin_choice": 2, "cell": {"a": 3.553}, "sites": [["C", "8a", 0.125, 0.125, 0.125]], "relaxed_in": "r²SCAN+D3", "starting_structure": "a measured one from the Crystallography Open Database"}, "notes_on_the_results": {"notes": ["Optical vibrations at Γ in cm⁻¹: 1332 (×3).", "The root mean square of all the frequencies at Γ, with the three acoustic ones as zero, is 942 cm⁻¹."]}, "run_times": {"this_calculation": ["Our DFT code, r²SCAN+D3 DFPT Γ-point phonons with their ground state (2 atoms, 9×9×9 k-mesh): 1 s on 4 vCPUs (Intel Xeon)."]}}